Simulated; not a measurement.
{"formula": "RbB3N2H12", "space_group": "P2_1/c", "property": "Bader charges", "method": {"name": "r²SCAN, with Bader's analysis of the density", "program": "our DFT code", "known_error": "In our tests on over 100 crystals, our DFT code's and VASP's mean charges of an element differed by 0.01 e in the median, and by about 0.3 e at most, in perchlorates, where our DFT code's match a calculation with all the electrons."}, "notes": ["Sites are numbered by element in the order of the structure's list, and are given only where an element's atoms differ by 0.05 e or more.", "A Bader charge is not an oxidation state: in a salt it's usually smaller, and in an alloy it also counts how the atoms share the space.", "Our own script averages the atoms' charges, and gives any maximum of the density on a bond between two like atoms of a non-metal or metalloid to those atoms.", "The remaining notes are on the crystal's structure and ground state.", "The gap in r²SCAN is typically 20 to 30% too narrow, by our tests."], "structure": {"cell": {"a": 7.462, "b": 4.741, "c": 19.362, "beta": 96.93}, "sites": [["Rb", "4e", 0.0218, 0.1344, 0.1306], ["B", "4e", 0.2495, 0.1423, 0.3088], ["B", "4e", 0.2825, 0.6408, 0.5123], ["B", "4e", 0.398, 0.7051, 0.142], ["N", "4e", 0.427, 0.693, 0.0637], ["N", "4e", 0.4507, 0.0262, 0.3141], ["H", "4e", 0.1334, 0.7406, 0.5164], ["H", "4e", 0.1495, -0.0186, 0.2731], ["H", "4e", 0.2458, 0.1233, 0.7825], ["H", "4e", 0.2051, 0.3463, 0.8674], ["H", "4e", 0.2497, 0.6102, 0.149], ["H", "4e", 0.3212, 0.6639, 0.4529], ["H", "4e", 0.2859, 0.1083, 0.0292], ["H", "4e", 0.4094, 0.5504, 0.6618], ["H", "4e", 0.4265, 0.4869, 0.0487], ["H", "4e", 0.4541, 0.6752, 0.8329], ["H", "4e", 0.4477, 0.2316, 0.9423], ["H", "4e", 0.4852, 0.0034, 0.265]], "relaxed_in": "r²SCAN", "starting_structure": "a measured one from the Crystallography Open Database"}, "values": {"mean_charges_e": {"Rb": 0.87, "B": 1.98, "N": -1.55, "H": -0.31}, "charges_of_unlike_sites_e": {"B1": 1.93, "B2": 1.93, "B3": 2.07, "H1": -0.66, "H2": -0.67, "H3": -0.66, "H4": -0.67, "H5": -0.67, "H6": -0.66, "H7": -0.66, "H8": -0.66, "H9": 0.39, "H10": 0.39, "H11": 0.42, "H12": 0.4}, "mean_basin_volumes_Å3": {"Rb": 28.2, "B": 2.9, "N": 12.8, "H": 8.9}}, "ground_state": {"method": "r²SCAN", "program": "our DFT code", "energy_above_hull_meV_per_atom": 44, "magnetic_order": "none"}, "run_times": {"this_property": ["Our DFT code, r²SCAN single point with Bader charges (72 atoms, 70 k-points): 35 s on 16 vCPUs (AMD EPYC)."]}}